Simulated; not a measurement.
{"formula": "C12H20", "space_group": "P-1", "property": "infrared spectrum", "method": {"name": "r²SCAN+rVV10, from the harmonic vibrations at Γ and the Born charges, with the response to a field in r²SCAN", "program": "dft", "known_error": "In our tests of r²SCAN on 200 measured infrared and Raman lines of 41 crystals, half of the frequencies were within 1.6% and nine in ten within 7%, soft ones worst, but no intensity was compared with a measurement."}, "notes": ["By symmetry, the optical modes are 48Ag, seen in Raman spectra alone; and 45Au, seen in infrared spectra alone.", "Only a few kinds of bond are examined in naming a mode's motion, so it may also stretch others.", "The lines are at their harmonic, transverse frequencies. Stability away from Γ wasn't calculated. Intensities are areas, averaged over directions and for a mole of the formula as it's written. A relative one has the largest as 100, and is null where symmetry forbids the line. Only the main shares of the kinetic energy are given.", "Harmonic stretches of bonds to H lie several per cent above the real ones.", "The remaining notes are on the crystal's structure and ground state.", "In a crystal of molecules, the gap in r²SCAN+rVV10 was typically 35 to 45% narrower than by G₀W₀ in our tests."], "caution": "Some of these results are doubtful; see the notes after them.", "values": {"infrared_active_lines": 45, "strongest_line_cm-1": 3036, "its_intensity_km_per_mol": 229, "total_intensity_km_per_mol": 1740, "highest_polar_longitudinal_frequency_cm-1": 3114, "lines": [{"frequency_cm-1": 62, "symmetry": "Ag", "relative_intensity": null, "raman_active": true, "kinetic_energy": "C 84%, H 16%", "motion": "turns C₁₂H₂₀ groups"}, {"frequency_cm-1": 81, "symmetry": "Ag", "relative_intensity": null, "raman_active": true, "kinetic_energy": "C 83%, H 17%", "motion": "turns C₁₂H₂₀ groups"}, {"frequency_cm-1": 115, "symmetry": "Au", "relative_intensity": 0, "raman_active": false, "kinetic_energy": "C 73%, H 27%", "motion": "bends C₁₂H₂₀ groups"}, {"frequency_cm-1": 122, "symmetry": "Ag", "relative_intensity": null, "raman_active": true, "kinetic_energy": "C 72%, H 28%", "motion": "turns C₁₂H₂₀ groups"}, {"frequency_cm-1": 151, "symmetry": "Au", "relative_intensity": 0, "raman_active": false, "kinetic_energy": "C 72%, H 28%", "motion": "bends C₁₂H₂₀ groups"}, {"frequency_cm-1": 164, "symmetry": "Ag", "relative_intensity": null, "raman_active": true, "kinetic_energy": "C 73%, H 27%", "motion": "bends C₁₂H₂₀ groups"}, {"frequency_cm-1": 202, "symmetry": "Au", "relative_intensity": 0, "raman_active": false, "kinetic_energy": "C 71%, H 29%", "motion": "bends C₁₂H₂₀ groups"}, {"frequency_cm-1": 223, "symmetry": "Ag", "relative_intensity": null, "raman_active": true, "kinetic_energy": "C 55%, H 45%", "motion": "bends C₁₂H₂₀ groups"}, {"frequency_cm-1": 302, "symmetry": "Ag", "relative_intensity": null, "raman_active": true, "kinetic_energy": "C 63%, H 37%", "motion": "bends C₁₂H₂₀ groups"}, {"frequency_cm-1": 329, "symmetry": "Au", "relative_intensity": 3, "raman_active": false, "kinetic_energy": "C 51%, H 49%", "motion": "bends C₁₂H₂₀ groups"}, {"frequency_cm-1": 342, "symmetry": "Au", "relative_intensity": 2, "raman_active": false, "kinetic_energy": "C 51%, H 49%", "motion": "bends C₁₂H₂₀ groups"}, {"frequency_cm-1": 385, "symmetry": "Ag", "relative_intensity": null, "raman_active": true, "kinetic_energy": "C 53%, H 47%", "motion": "bends C₁₂H₂₀ groups"}, {"frequency_cm-1": 413, "symmetry": "Ag", "relative_intensity": null, "raman_active": true, "kinetic_energy": "C 68%, H 32%", "motion": "bends C₁₂H₂₀ groups"}, {"frequency_cm-1": 415, "symmetry": "Au", "relative_intensity": 2, "raman_active": false, "kinetic_energy": "H 57%, C 43%", "motion": "bends C₁₂H₂₀ groups"}, {"frequency_cm-1": 456, "symmetry": "Au", "relative_intensity": 0, "raman_active": false, "kinetic_energy": "C 72%, H 28%", "motion": "bends C₁₂H₂₀ groups"}, {"frequency_cm-1": 467, "symmetry": "Ag", "relative_intensity": null, "raman_active": true, "kinetic_energy": "C 74%, H 26%", "motion": "bends C₁₂H₂₀ groups"}, {"frequency_cm-1": 467, "symmetry": "Au", "relative_intensity": 3, "raman_active": false, "kinetic_energy": "C 66%, H 34%", "motion": "bends C₁₂H₂₀ groups"}, {"frequency_cm-1": 487, "symmetry": "Ag", "relative_intensity": null, "raman_active": true, "kinetic_energy": "H 61%, C 39%", "motion": "bends C₁₂H₂₀ groups"}, {"frequency_cm-1": 596, "symmetry": "Ag", "relative_intensity": null, "raman_active": true, "kinetic_energy": "C 71%, H 29%", "motion": "bends C₁₂H₂₀ groups"}, {"frequency_cm-1": 617, "symmetry": "Au", "relative_intensity": 4, "raman_active": false, "kinetic_energy": "C 58%, H 42%", "motion": "bends C₁₂H₂₀ groups"}, {"frequency_cm-1": 729, "symmetry": "Ag", "relative_intensity": null, "raman_active": true, "kinetic_energy": "C 67%, H 33%", "motion": "bends C₁₂H₂₀ groups"}, {"frequency_cm-1": 796, "symmetry": "Ag", "relative_intensity": null, "raman_active": true, "kinetic_energy": "H 66%, C 34%", "motion": "bends C₁₂H₂₀ groups"}, {"frequency_cm-1": 798, "symmetry": "Au", "relative_intensity": 0, "raman_active": false, "kinetic_energy": "H 63%, C 37%", "motion": "bends C₁₂H₂₀ groups"}, {"frequency_cm-1": 824, "symmetry": "Au", "relative_intensity": 0, "raman_active": false, "kinetic_energy": "C 74%, H 26%", "motion": "stretches C–C symmetrically"}, {"frequency_cm-1": 854, "symmetry": "Au", "relative_intensity": 13, "raman_active": false, "kinetic_energy": "H 67%, C 33%", "motion": "bends C₁₂H₂₀ groups"}, {"frequency_cm-1": 856, "symmetry": "Ag", "relative_intensity": null, "raman_active": true, "kinetic_energy": "H 60%, C 40%", "motion": "bends C₁₂H₂₀ groups"}, {"frequency_cm-1": 859, "symmetry": "Ag", "relative_intensity": null, "raman_active": true, "kinetic_energy": "C 65%, H 35%", "motion": "stretches C–C"}, {"frequency_cm-1": 894, "symmetry": "Au", "relative_intensity": 0, "raman_active": false, "kinetic_energy": "C 62%, H 38%", "motion": "stretches C–C"}, {"frequency_cm-1": 903, "symmetry": "Au", "relative_intensity": 7, "raman_active": false, "kinetic_energy": "C 60%, H 40%"}, {"frequency_cm-1": 913, "symmetry": "Ag", "relative_intensity": null, "raman_active": true, "kinetic_energy": "C 63%, H 37%", "motion": "stretches C–C"}, {"frequency_cm-1": 929, "symmetry": "Ag", "relative_intensity": null, "raman_active": true, "kinetic_energy": "H 74%, C 26%", "motion": "bends C₁₂H₂₀ groups"}, {"frequency_cm-1": 945, "symmetry": "Au", "relative_intensity": 0, "raman_active": false, "kinetic_energy": "H 64%, C 36%", "motion": "bends C₁₂H₂₀ groups"}, {"frequency_cm-1": 994, "symmetry": "Ag", "relative_intensity": null, "raman_active": true, "kinetic_energy": "C 68%, H 32%", "motion": "bends C₁₂H₂₀ groups"}, {"frequency_cm-1": 1024, "symmetry": "Au", "relative_intensity": 17, "raman_active": false, "kinetic_energy": "C 66%, H 34%", "motion": "bends C₁₂H₂₀ groups"}, {"frequency_cm-1": 1034, "symmetry": "Au", "relative_intensity": 1, "raman_active": false, "kinetic_energy": "H 51%, C 49%", "motion": "bends C₁₂H₂₀ groups"}, {"frequency_cm-1": 1041, "symmetry": "Ag", "relative_intensity": null, "raman_active": true, "kinetic_energy": "C 55%, H 45%", "motion": "bends C₁₂H₂₀ groups"}, {"frequency_cm-1": 1070, "symmetry": "Au", "relative_intensity": 0, "raman_active": false, "kinetic_energy": "H 61%, C 39%", "motion": "bends C₁₂H₂₀ groups"}, {"frequency_cm-1": 1080, "symmetry": "Ag", "relative_intensity": null, "raman_active": true, "kinetic_energy": "H 91%", "motion": "bends C₁₂H₂₀ groups"}, {"frequency_cm-1": 1083, "symmetry": "Ag", "relative_intensity": null, "raman_active": true, "kinetic_energy": "H 55%, C 45%", "motion": "bends C₁₂H₂₀ groups"}, {"frequency_cm-1": 1105, "symmetry": "Ag", "relative_intensity": null, "raman_active": true, "kinetic_energy": "C 53%, H 47%", "motion": "bends C₁₂H₂₀ groups"}, {"frequency_cm-1": 1106, "symmetry": "Au", "relative_intensity": 0, "raman_active": false, "kinetic_energy": "H 56%, C 44%", "motion": "bends C₁₂H₂₀ groups"}, {"frequency_cm-1": 1133, "symmetry": "Ag", "relative_intensity": null, "raman_active": true, "kinetic_energy": "H 60%, C 40%", "motion": "bends C₁₂H₂₀ groups"}, {"frequency_cm-1": 1137, "symmetry": "Au", "relative_intensity": 1, "raman_active": false, "kinetic_energy": "C 59%, H 41%", "motion": "bends C₁₂H₂₀ groups"}, {"frequency_cm-1": 1144, "symmetry": "Au", "relative_intensity": 0, "raman_active": false, "kinetic_energy": "H 58%, C 42%", "motion": "bends C₁₂H₂₀ groups"}, {"frequency_cm-1": 1201, "symmetry": "Au", "relative_intensity": 0, "raman_active": false, "kinetic_energy": "H 60%, C 40%", "motion": "bends C₁₂H₂₀ groups"}, {"frequency_cm-1": 1252, "symmetry": "Ag", "relative_intensity": null, "raman_active": true, "kinetic_energy": "H 72%, C 28%", "motion": "bends C₁₂H₂₀ groups"}, {"frequency_cm-1": 1260, "symmetry": "Au", "relative_intensity": 10, "raman_active": false, "kinetic_energy": "H 75%, C 25%", "motion": "bends C₁₂H₂₀ groups"}, {"frequency_cm-1": 1267, "symmetry": "Ag", "relative_intensity": null, "raman_active": true, "kinetic_energy": "C 54%, H 46%", "motion": "bends C₁₂H₂₀ groups"}, {"frequency_cm-1": 1273, "symmetry": "Ag", "relative_intensity": null, "raman_active": true, "kinetic_energy": "H 74%, C 26%", "motion": "bends C₁₂H₂₀ groups"}, {"frequency_cm-1": 1285, "symmetry": "Au", "relative_intensity": 6, "raman_active": false, "kinetic_energy": "H 69%, C 31%", "motion": "bends C₁₂H₂₀ groups"}, {"frequency_cm-1": 1286, "symmetry": "Ag", "relative_intensity": null, "raman_active": true, "kinetic_energy": "H 80%, C 20%", "motion": "bends C₁₂H₂₀ groups"}, {"frequency_cm-1": 1301, "symmetry": "Au", "relative_intensity": 0, "raman_active": false, "kinetic_energy": "H 81%, C 19%", "motion": "bends C₁₂H₂₀ groups"}, {"frequency_cm-1": 1328, "symmetry": "Ag", "relative_intensity": null, "raman_active": true, "kinetic_energy": "H 65%, C 35%", "motion": "bends C₁₂H₂₀ groups"}, {"frequency_cm-1": 1337, "symmetry": "Au", "relative_intensity": 0, "raman_active": false, "kinetic_energy": "H 75%, C 25%", "motion": "bends C₁₂H₂₀ groups"}, {"frequency_cm-1": 1346, "symmetry": "Au", "relative_intensity": 1, "raman_active": false, "kinetic_energy": "H 72%, C 28%", "motion": "bends C₁₂H₂₀ groups"}, {"frequency_cm-1": 1347, "symmetry": "Ag", "relative_intensity": null, "raman_active": true, "kinetic_energy": "H 80%, C 20%", "motion": "bends C₁₂H₂₀ groups"}, {"frequency_cm-1": 1351, "symmetry": "Au", "relative_intensity": 3, "raman_active": false, "kinetic_energy": "H 73%, C 27%", "motion": "bends C₁₂H₂₀ groups"}, {"frequency_cm-1": 1354, "symmetry": "Ag", "relative_intensity": null, "raman_active": true, "kinetic_energy": "H 61%, C 39%", "motion": "bends C₁₂H₂₀ groups"}, {"frequency_cm-1": 1361, "symmetry": "Ag", "relative_intensity": null, "raman_active": true, "kinetic_energy": "H 64%, C 36%", "motion": "bends C₁₂H₂₀ groups"}, {"frequency_cm-1": 1371, "symmetry": "Au", "relative_intensity": 0, "raman_active": false, "kinetic_energy": "H 66%, C 34%", "motion": "bends C₁₂H₂₀ groups"}, {"frequency_cm-1": 1373, "symmetry": "Au", "relative_intensity": 0, "raman_active": false, "kinetic_energy": "H 66%, C 34%", "motion": "bends C₁₂H₂₀ groups"}, {"frequency_cm-1": 1377, "symmetry": "Ag", "relative_intensity": null, "raman_active": true, "kinetic_energy": "H 68%, C 32%", "motion": "bends C₁₂H₂₀ groups"}, {"frequency_cm-1": 1450, "symmetry": "Au", "relative_intensity": 9, "raman_active": false, "kinetic_energy": "H 90%", "motion": "bends C₁₂H₂₀ groups"}, {"frequency_cm-1": 1454, "symmetry": "Ag", "relative_intensity": null, "raman_active": true, "kinetic_energy": "H 92%", "motion": "bends C₁₂H₂₀ groups"}, {"frequency_cm-1": 1457, "symmetry": "Ag", "relative_intensity": null, "raman_active": true, "kinetic_energy": "H 92%", "motion": "bends C₁₂H₂₀ groups"}, {"frequency_cm-1": 1462, "symmetry": "Au", "relative_intensity": 13, "raman_active": false, "kinetic_energy": "H 92%", "motion": "bends C₁₂H₂₀ groups"}, {"frequency_cm-1": 1466, "symmetry": "Au", "relative_intensity": 21, "raman_active": false, "kinetic_energy": "H 92%", "motion": "bends C₁₂H₂₀ groups"}, {"frequency_cm-1": 1469, "symmetry": "Ag", "relative_intensity": null, "raman_active": true, "kinetic_energy": "H 91%", "motion": "bends C₁₂H₂₀ groups"}, {"frequency_cm-1": 1472, "symmetry": "Au", "relative_intensity": 6, "raman_active": false, "kinetic_energy": "H 91%", "motion": "bends C₁₂H₂₀ groups"}, {"frequency_cm-1": 1479, "symmetry": "Ag", "relative_intensity": null, "raman_active": true, "kinetic_energy": "H 92%", "motion": "bends C₁₂H₂₀ groups"}, {"frequency_cm-1": 1487, "symmetry": "Au", "relative_intensity": 7, "raman_active": false, "kinetic_energy": "H 91%", "motion": "bends C₁₂H₂₀ groups"}, {"frequency_cm-1": 1492, "symmetry": "Ag", "relative_intensity": null, "raman_active": true, "kinetic_energy": "H 91%", "motion": "bends C₁₂H₂₀ groups"}, {"frequency_cm-1": 1683, "symmetry": "Ag", "relative_intensity": null, "raman_active": true, "kinetic_energy": "C 94%", "motion": "stretches C–C antisymmetrically"}, {"frequency_cm-1": 2950, "symmetry": "Au", "relative_intensity": 65, "raman_active": false, "kinetic_energy": "H 94%", "motion": "stretches C–H"}, {"frequency_cm-1": 2950, "symmetry": "Ag", "relative_intensity": null, "raman_active": true, "kinetic_energy": "H 94%", "motion": "stretches C–H"}, {"frequency_cm-1": 2972, "symmetry": "Au", "relative_intensity": 66, "raman_active": false, "kinetic_energy": "H 94%", "motion": "stretches C–H"}, {"frequency_cm-1": 2972, "symmetry": "Ag", "relative_intensity": null, "raman_active": true, "kinetic_energy": "H 94%", "motion": "stretches C–H"}, {"frequency_cm-1": 2974, "symmetry": "Ag", "relative_intensity": null, "raman_active": true, "kinetic_energy": "H 94%", "motion": "stretches C–H"}, {"frequency_cm-1": 2975, "symmetry": "Au", "relative_intensity": 61, "raman_active": false, "kinetic_energy": "H 94%", "motion": "stretches C–H"}, {"frequency_cm-1": 2998, "symmetry": "Ag", "relative_intensity": null, "raman_active": true, "kinetic_energy": "H 95%", "motion": "stretches C–H symmetrically"}, {"frequency_cm-1": 2999, "symmetry": "Au", "relative_intensity": 68, "raman_active": false, "kinetic_energy": "H 95%", "motion": "stretches C–H symmetrically"}, {"frequency_cm-1": 3004, "symmetry": "Au", "relative_intensity": 49, "raman_active": false, "kinetic_energy": "H 94%", "motion": "stretches C–H symmetrically"}, {"frequency_cm-1": 3005, "symmetry": "Ag", "relative_intensity": null, "raman_active": true, "kinetic_energy": "H 94%", "motion": "stretches C–H symmetrically"}, {"frequency_cm-1": 3035, "symmetry": "Ag", "relative_intensity": null, "raman_active": true, "kinetic_energy": "H 92%", "motion": "stretches C–H"}, {"frequency_cm-1": 3036, "symmetry": "Au", "relative_intensity": 100, "raman_active": false, "kinetic_energy": "H 91%", "motion": "stretches C–H"}, {"frequency_cm-1": 3042, "symmetry": "Au", "relative_intensity": 88, "raman_active": false, "kinetic_energy": "H 91%", "motion": "stretches C–H antisymmetrically"}, {"frequency_cm-1": 3045, "symmetry": "Ag", "relative_intensity": null, "raman_active": true, "kinetic_energy": "H 91%", "motion": "stretches C–H antisymmetrically"}, {"frequency_cm-1": 3065, "symmetry": "Au", "relative_intensity": 56, "raman_active": false, "kinetic_energy": "H 91%", "motion": "stretches C–H antisymmetrically"}, {"frequency_cm-1": 3066, "symmetry": "Ag", "relative_intensity": null, "raman_active": true, "kinetic_energy": "H 91%", "motion": "stretches C–H antisymmetrically"}, {"frequency_cm-1": 3082, "symmetry": "Ag", "relative_intensity": null, "raman_active": true, "kinetic_energy": "H 92%", "motion": "stretches C–H"}, {"frequency_cm-1": 3084, "symmetry": "Au", "relative_intensity": 31, "raman_active": false, "kinetic_energy": "H 92%", "motion": "stretches C–H"}, {"frequency_cm-1": 3113, "symmetry": "Au", "relative_intensity": 36, "raman_active": false, "kinetic_energy": "H 92%", "motion": "stretches C–H"}, {"frequency_cm-1": 3114, "symmetry": "Ag", "relative_intensity": null, "raman_active": true, "kinetic_energy": "H 92%", "motion": "stretches C–H"}]}, "structure": {"cell": {"a": 5.114, "b": 6.048, "c": 8.229, "alpha": 71.07, "beta": 76, "gamma": 74.88}, "sites": [["C", "2i", 0.0059, 0.416, 0.2872], ["C", "2i", 0.0316, 0.4493, 0.5807], ["C", "2i", 0.1486, 0.1876, 0.6514], ["C", "2i", 0.2583, 0.5427, 0.7848], ["C", "2i", 0.3673, 0.2779, 0.8599], ["C", "2i", 0.4134, 0.147, 0.7224], ["H", "2i", -0.0037, 0.1087, 0.76], ["H", "2i", 0.0794, 0.2255, 0.3393], ["H", "2i", 0.165, 0.4791, 0.1771], ["H", "2i", 0.1866, 0.0896, 0.5551], ["H", "2i", 0.2184, 0.6383, 0.8835], ["H", "2i", 0.2182, 0.2036, 0.9725], ["H", "2i", 0.4156, 0.6182, 0.6796], ["H", "2i", 0.426, 0.7875, 0.3849], ["H", "2i", 0.4421, 0.7502, 0.0912], ["H", "2i", 0.4864, 0.9559, 0.7763]], "relaxed_in": "r²SCAN+rVV10", "starting_structure": "a measured one from the Crystallography Open Database"}, "ground_state": {"method": "r²SCAN+rVV10", "program": "dft", "energy_above_hull_meV_per_atom": 68, "magnetic_order": "none"}, "notes_on_the_results": {"notes": ["The second strongest line, at 3042 cm⁻¹, is 88% as strong as the strongest, so a small error could make them change places.", "The Born charges, as means over directions and each element's atoms, are 0.08 for C and −0.05 for H. A line's dipole needn't follow from the mean Born charges, since their principal values run from −0.39 to 0.28 for C.", "The remaining notes are on the crystal's structure and ground state.", "Its volume ends 6% smaller than in the measured structure from which it began. The calculation leaves out thermal and zero-point expansion."]}, "run_times": {"this_property": ["r²SCAN+rVV10 finite-difference Γ-point phonons with their ground state (32 atoms, 48 k-points): 4.3 min on 16 vCPUs (Intel Xeon).", "r²SCAN DFPT permittivity and Born charges with their ground state (32 atoms, 48 k-points, further k-points of its own for the field's response): 7 s on 16 vCPUs (AMD EPYC).", "Together these used 70 vCPU-minutes."]}}